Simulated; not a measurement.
{"formula": "CoFe2O4", "space_group": "Fd-3m", "property": "vacancy", "of": {"defect": "O vacancy", "charge": 0}, "method": {"name": "r²SCAN+U (U = 2.3 eV on Co and 2.5 eV on Fe) supercell, relaxed in a fixed cell", "program": "dft", "known_error": ""}, "notes": ["It is in a ferrimagnetic supercell of 84 atoms that repeats every 10.4 Å.", "With a U, the energy of elemental O has a shift that is fitted to measured formation enthalpies.", "In the compound the chemical potential of O is at most its element's, and wherever it is lower, the vacancy costs less by as much.", "Only the neutral defect was calculated, though in a crystal with a gap a charged one may cost less.", "The remaining notes are on the crystal's structure and ground state.", "In our tests on oxides, the gap in r²SCAN with a U missed measured ones by 0.5 eV on average, and was about as often too wide as too narrow.", "r²SCAN+U can choose the wrong magnetic order, or give one to a crystal that really has none."], "caution": "Some of these results are doubtful; see the notes after them.", "structure": {"origin_choice": 2, "cell": {"a": 8.453}, "sites": [["Co", "8a", 0.125, 0.125, 0.125], ["Fe", "16d", 0.5, 0.5, 0.5], ["O", "32e", 0.2598, 0.2598, 0.2598]], "relaxed_in": "r²SCAN+U (U = 2.3 eV on Co and 2.5 eV on Fe)", "starting_structure": "a calculated one from the Materials Project"}, "values": {"formation_energy_with_its_atom_put_in_its_element_eV": 4.54, "element_as": "O₂'s fitted energy", "change_of_net_moment_muB": -2.0}, "ground_state": {"method": "r²SCAN+U", "program": "dft", "energy_above_hull_meV_per_atom": 11, "magnetic_order": "ferrimagnetic"}, "notes_on_the_results": {"notes": ["Those differ slightly, which adds to the error of any difference between the runs, and can by itself fail a check.", "Relaxing moves the nearest atoms: 1 Co by 0.28 Å outwards; 3 Fe by 0.02 Å outwards on average.", "The crystal's gap in r²SCAN+U is 0.94 eV, and the vacancy leaves no level deep in it, and no free electrons or holes. Its filled levels lie up to about 0.2 eV above the valence band, so any electrons that it frees lie there or lower.", "Taken as a simple anion's, the vacancy frees two electrons. A U can hold them on single atoms, so relaxations were started with them on chosen atoms, and with none chosen. In the lowest, they go partly to 1 Fe at 2.0 Å from the empty site. The moment within that atom's sphere is 3.4 μB, against 4.0 in the crystal. Of the three starts, one ended in that state. The start on 2 Fe at 2.0 Å ended with them on 2 Fe at 2.0 Å, 0.16 eV higher. The start on 1 Fe at 2.0 Å and 1 Fe at 3.7 Å ended with them partly on 1 Fe at 3.7 Å, 0.24 eV higher. Other placements may be lower.", "A learned potential (PET-OMat) gave DFT its first guess, and found no other low minimum by pushing the atoms around this vacancy.", "The remaining notes are on the crystal's structure and ground state.", "The crystal lies 11 meV per atom above another structure of this formula, one from the Materials Project in space group Imma."]}, "run_times": {"this_property": ["The learned potential PET-OMat, relaxations of a supercell with a vacancy (83 atoms, 1 defect position): 49 s on 16 vCPUs (AMD EPYC).", "r²SCAN+U single point (83 atoms, 16 k-points, spin-polarised): 9.7 min on 16 vCPUs (AMD EPYC).", "r²SCAN+U relaxation in a fixed cell (83 atoms, 16 k-points, spin-polarised, 8 steps): 73 min on 16 vCPUs (Intel Xeon).", "r²SCAN+U relaxation in a fixed cell, 3 runs (16 k-points, spin-polarised): from 2.6 min (84 atoms, 5 steps) to 11 min (83 atoms, 6 steps) on 16 vCPUs (Intel Xeon), summing to 25 min.", "r²SCAN+U single point, 2 runs (14 atoms, spin-polarised): 14 s (96 k-points) and 39 s (384 k-points) on 4 vCPUs.", "r²SCAN+U single point (83 atoms, 4×4×4 k-mesh, spin-polarised): 15 min on 16 vCPUs (Intel Xeon).", "Together these used 33 vCPU-hours.", "Its runs, timed or not, include those on the perfect crystal, but not any shared ones behind its element's energy."]}}